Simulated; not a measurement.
{"formula": "NdSF", "space_group": "P4/nmm", "property": "point defect", "of": {"defect": "Mn on Nd's site"}, "method": {"name": "DD-RSH-CAM supercell at one k-point, with the atoms held where r²SCAN left them after a search in PBEsol, and corrected for its size", "program": "VASP 6.6.1, with our DFT code for the band gap and the permittivities, and pydefect 0.10.1 for the correction", "known_error": "Only four levels of V to Ni in semiconductors were checked, which were 0.5 eV from measured ones on average and up to 1.2."}, "notes": ["Charges from +4 to −2 were calculated, in a supercell of 48 atoms whose images lie 10.5 Å apart. There, at one mean-value k-point, away from Γ, VASP relaxed 43 defect structures with PBEsol, and then, with r²SCAN, the best at each charge that the defect held. A relaxation stops, often at its first step in the second functional, once it is predicted to gain under 4 meV more in the first or 8 meV in the second, and that gain is counted. One that runs out of steps may have up to 50 meV left. The size correction (after Kumagai and Oba) uses a static permittivity of 13.6 to 15.6 by axis.", "Where Mn has a partly filled d or f shell, its levels are less sure, since its structures and spins come from semilocal functionals, and a hybrid too can misplace such a shell.", "Only the nearest neighbours are listed, so longer bonds may be left out.", "In our tests on seven alkali halides, DD-RSH-CAM's gap was within 0.45 eV of the measured one in five, and 0.8 and 1.3 eV too wide in the two fluorides. So this gap may be too wide, and levels may lie nearer one edge or both than is given.", "The remaining notes are on the crystal's structure and ground state.", "Nd is calculated as trivalent, with its 4f electrons held in the core, so their moment and levels are left out. Its PAW file is pslibrary's, regenerated with an added f projector that was set by agreement with VASP.", "The gap in r²SCAN is typically 20 to 30% too narrow, by our tests."], "caution": "Some of these results are doubtful; see the notes after them.", "structure": {"origin_choice": 2, "cell": {"a": 3.946, "c": 6.935}, "sites": [["Nd", "2c", 0.25, 0.25, 0.2281], ["S", "2c", 0.25, 0.25, 0.6487], ["F", "2a", 0.75, 0.25, 0]], "relaxed_in": "r²SCAN", "starting_structure": "a measured one from the Crystallography Open Database"}, "values": {"host_band_gap_eV": 2.64, "stable_charges": null, "transition_levels": [{"charges": "+3/-1", "above_valence_band_eV": null, "below_conduction_band_eV": null}]}, "ground_state": {"method": "r²SCAN", "program": "our DFT code", "energy_above_hull_meV_per_atom": 0, "magnetic_order_without_4f_moments": "none"}, "notes_on_the_results": {"notes": ["VASP then ran DD-RSH-CAM on eight of the defect's structures and on the perfect cell, with the atoms held. Those are the states that were stable in r²SCAN or might become so, with any other spin that lay lowest in PBEsol but that neither of the two could hold, and the hybrid hasn't tested any other charge. The valence-band top is the perfect cell's highest level, moved by r²SCAN's step from its k-point to the true top, and the gap of 2.6 eV is DD-RSH-CAM's by our DFT code. The 4f electrons of Nd are held in the core, so any band edge, level or trapping that they would bring is left out. DD-RSH-CAM's share of exact exchange falls from 100% at short range to 19% at long range, which is the inverse of the crystal's electronic permittivity, and is half way between at 0.4 Å.", "As the Fermi level rises through the gap, the defect's charge seems to go from +3 to −1. (+3/−1) isn't settled: at a charge of +2, a further electron may well be held like the one before it, but this method can't show by how much. Whatever that state's energy, the charges +3 and +1 cross 0.70 eV above the valence-band top and 1.94 eV below the conduction-band bottom. The charge of −1 may not be stable at all, since the state at a charge of +2 may lie lower.", "Counting from the valence-band top, the study from r²SCAN's energies, in HSE06's gap of 2.2 eV, has (+3/+1) unsettled at 0.09 eV; (+1/0) at 0.51 eV; (0/−1) at 0.82 eV. That puts (+1/0) 1.65 eV and (0/−1) 1.34 eV below HSE06's conduction-band bottom. Not all of that study's levels are settled.", "At a charge of +3, with three unpaired electrons and 80% of the atoms' spin on one Mn, it has 5 S at 2.20 to 2.60 Å, where Nd had 4 F at 2.53 Å and 5 S at 2.92 Å (of which 4 F are now 3.29 to 3.99 Å away), and lies 1.0 Å off the site, and one F atom has moved 0.8 Å away from the defect's site, and two S have formed a bond of 2.08 Å. At a charge of −1, with five unpaired electrons and 98% of the atoms' spin on one Mn, it has 5 S at 2.41 to 2.71 Å, where Nd had 4 F at 2.53 Å and 5 S at 2.92 Å (of which 4 F are now 3.19 Å away), and lies 0.7 Å off the site.", "In DD-RSH-CAM some of the charge is in a band at a charge of −2, so that state is left out.", "At a charge of +4, DD-RSH-CAM leaves a force of 1.6 eV/Å, net of any in the perfect cell, on an atom of a localised state that misses being stable by 0.14 eV, so that state might gain up to some tenths of an eV by relaxing.", "These further numbers aren't settled. Another state at a charge of +2 isn't counted, since a carrier is held only weakly or loosely, and a distortion that wasn't calculated might trap it. If it is counted, then by DD-RSH-CAM's own states, at +4, +3, +2, +1, 0, −1 and −2, (+3/−1) lies 0.46 eV above the valence-band top, the metastable (+3/+2) lies 1.16 eV below the conduction-band bottom and the uncounted state at a charge of +2 misses being stable by 1.02 eV. The energy of so spread a hole depends on the cell. At its one k-point, the perfect crystal's highest filled level lies 0.14 eV below the valence-band top, and the hole gains up to 0.35 eV by exchange with itself."]}, "run_times": {"this_property": ["Our DFT code, r²SCAN DFPT permittivity and Born charges with their ground state (6 atoms, 128 k-points, 128-point k-mesh for the field's response in a reduced basis, 1,008-point k-mesh for the sum of the electric susceptibility): 97 s on 4 vCPUs (AMD EPYC).", "Our DFT code, RPA@r²SCAN dielectric matrix at one q-point with its ground state (6 atoms, 4 k-points, 969 empty bands, 150 eV screening cutoff): 4 s on 16 vCPUs (AMD EPYC).", "Our DFT code, DD-RSH-CAM single point (6 atoms, 108 k-points): 30 s on 16 vCPUs (Intel Xeon).", "Our DFT code, DD-RSH-CAM's screened stand-in single point with band energies (6 atoms, 108 k-points, bands at 2 k-points): 18 s on 16 vCPUs (AMD EPYC).", "Our DFT code, r²SCAN single point (6 atoms, 96 k-points): 5 s on 4 vCPUs (Intel Xeon).", "Our DFT code, HSE06 single point with band energies (6 atoms, 108 k-points, bands at 2 k-points): 45 s on 16 vCPUs (Intel Xeon).", "Our DFT code, r²SCAN single point with band energies (6 atoms, 216 k-points, bands at 4 k-points): 6 s on 4 vCPUs (Intel Xeon).", "Our DFT code, r²SCAN DFPT Γ-point phonons, permittivity and Born charges with their ground state (6 atoms, 128 k-points, 128-point k-mesh for the field's response in a reduced basis, 1,008-point k-mesh for the sum of the electric susceptibility): 4.0 min on 4 vCPUs (Intel Xeon).", "pydefect, finite-size charge corrections, 51 runs: 1 to 3 s each on 4 vCPUs, summing to 1.9 min.", "Its runs, timed or not, include those on the perfect crystal, and the semilocal search for the defect's structures."]}}